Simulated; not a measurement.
{"formula": "Mn3Sn", "space_group": "P6_3/mmc", "property": "dilute substitutional solute", "of": {"solute": "Ru"}, "method": {"name": "r²SCAN supercell, relaxed in a fixed cell and corrected for its strain", "program": "dft", "known_error": "In pure non-magnetic metals, plain r²SCAN missed 22 measured heats of solution by 0.13 eV on average and up to 0.5, 32 changes of volume by 0.6 Å³ and up to 3.8, with transition metals' the worst, and 18 bindings with a vacancy by 0.07 eV and up to 0.2, and all three heats at saturation were 0.3 to 0.7 eV too high; no compound was checked; no magnet was checked in this functional."}, "notes": ["Those differ slightly, which adds to the error of any difference between the runs, and can by itself fail a check.", "One atom of Ru took the place of one of Mn or Sn in an antiferromagnetic supercell of 64 atoms that repeats every 10.9 Å, and the atoms were relaxed in the fixed cell. Each of six unlike sites was calculated.", "No site between the atoms was calculated. Each relaxation kept its starting symmetry, so a lower form with less would have been missed. Zero-point motion and the entropy of vibrations are left out.", "The values leave out spin–orbit coupling.", "The remaining notes are on the crystal's structure and ground state.", "A real form can lie above another if it is made at high pressure or temperature. DFT can also misrank two forms, as r²SCAN puts rutile above anatase, and hcp Co above bcc.", "r²SCAN can give a metal moments that are too large, or that the real one lacks, and can choose the wrong order.", "r²SCAN's large moments on Mn made several metals' volumes over 5% too large in our tests."], "caution": "The crystal's structure or ground state is in some doubt; see the notes after the results.", "structure": {"cell": {"a": 5.744, "c": 4.621}, "sites": [["Mn", "6h", 0.8381, 0.6762, 0.25], ["Sn", "2c", "1/3", "2/3", 0.25]], "relaxed_in": "r²SCAN", "starting_structure": "a measured one from the Crystallography Open Database"}, "values": {"replaces": "Mn", "heat_of_solution_from_its_element_eV": -0.48, "chemical_potential_of_the_replaced_atom_for_that_heat_from_its_element_eV": 0.0, "heat_of_solution_at_saturation_eV": 0.12, "change_of_volume_Å3_per_solute_atom": -2.4, "solute_moment_μB": 0.4}, "ground_state": {"method": "r²SCAN", "program": "dft", "energy_above_hull_meV_per_atom": 17, "magnetic_order": "antiferromagnetic"}, "notes_on_the_results": {"notes": ["Its heat of solution on Mn is −0.48 eV, counted from hcp Ru (space group P6_3/mmc), so dissolving it gives off heat. That is for the growth of the host that favours the solute most, with a chemical potential, counted from the element at 0 K, of 0.00 eV for Mn, in equilibrium with solid Mn₃Sn₂ from the Materials Project. It would be −0.29 eV on Mn, −0.25 eV on Mn, −0.20 eV on Sn, −0.12 eV on Mn and 0.30 eV on Sn, in the growth that favours each. At saturation the heat on Mn is 0.12 eV, with chemical potentials, counted from the elements at 0 K, of −0.60 eV for Ru and 0.00 eV for Mn, in equilibrium with solid Mn₃Sn₂ from the Materials Project and solid Mn₃Ru from our own calculations. The higher that is, the less dissolves.", "Relaxing moves the nearest atoms: 8 Mn by 0.03 Å inwards on average; 4 Sn by 0.02 Å inwards on average. By the cell's stress and the host's bulk modulus, each atom of Ru would shrink the crystal by 2.4 Å³, or 14% of a mean atom's volume. The Ru has a moment of 0.41 μB. A real solute's may fluctuate or be screened, which this calculation can't show, and its size and heat depend on it.", "The remaining notes are on the crystal's structure and ground state.", "The crystal lies 17 meV per atom above another structure of this formula, one built by analogy with a form of Ni₃Sn, in space group Pm-3m.", "A non-collinear magnetic order, of which none was calculated, is likely to be lower.", "In its magnetic order, a distortion strains the crystal by up to 0.4% and shifts atoms by up to 0.04 Å, which is averaged out in the structure that is given."]}, "run_times": {"this_property": ["Choice of a supercell: 2 s on 16 vCPUs (Intel Xeon).", "r²SCAN single point, 17 runs (spin-polarised): from 65 s (16 atoms, 756 k-points) to 8.2 min (64 atoms, 189 k-points) on 16 vCPUs (AMD EPYC), summing to 54 min.", "r²SCAN single point (64 atoms, 189 k-points, spin-polarised): 5.9 min on 32 vCPUs (AMD EPYC).", "r²SCAN relaxation in a fixed cell, 12 runs (64 atoms, 16 k-points, spin-polarised): from 87 s (4 steps) to 3.2 min (6 steps) on 16 vCPUs (AMD EPYC), summing to 26 min.", "r²SCAN single point, 3 runs (64 atoms, 16 k-points, spin-polarised): 4.8 to 6.0 min each on 16 vCPUs (AMD EPYC), summing to 16 min.", "Together these used 29 vCPU-hours.", "Its runs, timed or not, include those on the perfect crystal, but not any shared ones behind its elements' energies and its competing phases."]}}